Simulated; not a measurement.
{"formula": "VIr7", "space_group": "Fm-3m", "property": "magnetic ground state among collinear orders", "method": {"name": "r²SCAN", "program": "dft", "known_error": "On metals of V to Ni other than oxides and halides in our tests, it told rightly whether a magnet has a net moment or is an antiferromagnet in 82 of 96, made strong magnets' net moments 14% too large on average, and gave moments to 13 of 22 that have no magnetic order. Its competing phases and elements may have used one too. Put on one zero, their energies agreed within 0.13 meV per atom in nine of ten, but about one magnetic run in fifty ended in another state."}, "notes": ["The moments are spins alone, and a site's is that within a sphere whose radius is about 0.4 of its atom's shortest bond.", "A label such as Ir1 counts that element's sites, in the structure's order.", "The values with spin–orbit coupling rest on a further run, with no atom moved and the spins started along c. All the others leave it out.", "The polarisation is averaged over about 0.1 eV.", "Moments that are too large can reverse the polarisation's sign, as they do in iron.", "In our tests r²SCAN made most magnetic metals' net moments too large, a few by over half. A weak moment can be several times too large, and even a large one may not be real."], "caution": "Some of these results are doubtful; see the notes after them.", "structure": {"cell": {"a": 7.659}, "sites": [["V", "4a", 0, 0, 0], ["Ir", "4b", 0.5, 0.5, 0.5], ["Ir", "24d", 0, 0.25, 0.25]], "relaxed_in": "r²SCAN", "starting_structure": "a calculated one from the Alexandria database"}, "values": {"magnetic_order": "ferromagnetic", "kind_of_order_is_decided_in_this_method": true, "net_moment_μB_per_formula_unit": 0.58, "magnetisation_T": 0.06, "site_moments_μB": {"V": 0.84, "Ir1": 0.06, "Ir2": -0.07}, "spin_polarisation_at_fermi_level_percent": 14, "with_spin_orbit": {"sizes_of_spin_moments_μB": {"V": 0.72}, "net_spin_moment_μB_per_formula_unit": 0.4}, "without_it_on_the_same_k_points": {"sizes_of_spin_moments_μB": {"V": 0.68}, "net_spin_moment_μB_per_formula_unit": 0.39}, "list_of_orders": [{"order": "spins opposed in half of the V–V pairs at 5.42 Å (0.6 μB on V)", "energy_meV_per_magnetic_atom": -2.7}, {"order": "parallel spins", "energy_meV_per_magnetic_atom": 0}, {"order": "spins opposed in 7/12 of the V–V pairs at 5.42 Å (0.5 μB on V)", "energy_meV_per_magnetic_atom": 0.2}, {"order": "no moments", "energy_meV_per_magnetic_atom": 7.2}]}, "ground_state": {"method": "r²SCAN", "program": "dft", "energy_above_hull_meV_per_atom": 18}, "notes_on_the_results": {"notes": ["By their coarse meshes of k-points, the list's energies can be several meV off.", "DFT often gives a metal weak moments that the real one lacks, so this one's may not be real.", "This is the lowest state found from five collinear starts. The list's distances and energies, per V, are from rougher runs with fewer k-points, on the structure relaxed from parallel spins. With the full k-points, and relaxed only where that promised a gain, the best other state lies 6.2 meV per V higher. The list leaves out further states, from +18.4 up."]}}